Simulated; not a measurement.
{"formula": "Ca3Pt4Al4", "space_group": "I-43m", "property": "plasma frequency and Fermi velocity", "method": {"name": "r²SCAN", "program": "The DFT code and BoltzTraP2 26.3.1", "known_error": "In our tests on 28 metals, its plasma frequencies missed the measured ones by 13% in the median and were mostly too high, most of all in the magnets Fe and FeSn, at 1.7 and 2.6 times the measured."}, "notes": ["BoltzTraP2 interpolated the bands from 256 irreducible k-points. The sums over the Fermi surface are at 300 K, without spin–orbit coupling. The plasma frequency is Drude's, unscreened. All electrons are taken to have one mean free path λ, which isn't calculated. Correlations that make electrons heavier are left out."], "caution": "The crystal's structure or ground state is in some doubt; see the notes after the results.", "structure": {"cell": {"a": 7.702}, "sites": [["Ca", "6b", 0, 0.5, 0.5], ["Pt", "8c", 0.1848, 0.1848, 0.1848], ["Al", "8c", 0.3673, 0.3673, 0.3673]], "relaxed_in": "r²SCAN", "starting_structure": "a calculated one from the Alexandria database"}, "values": {"plasma_frequency_eV": 3.76, "rms_fermi_velocity_1e5_m_per_s": 5.19, "resistivity_times_mean_free_path_1e-16_ohm_m2": 19.0}, "ground_state": {"method": "r²SCAN", "program": "dft", "energy_above_hull_meV_per_atom": 70, "magnetic_order": "none"}, "notes_on_the_results": {"notes": ["On their own k-mesh, these sums have 0.42 states per eV and atom at the Fermi level.", "The remaining notes are on the crystal's structure and ground state.", "Another structure of this formula, one built by analogy with a form of Ba₃Pt₄Al₄, in space group Cmcm, lies 6 meV per atom below the crystal."]}, "run_times": {"this_property": ["r²SCAN single point with band energies, 2 runs (11 atoms, 6×6×6 k-mesh): 18 s (bands at 20 k-points) and 25 s (bands at 47 k-points) on 4 vCPUs (AMD EPYC).", "r²SCAN single point with band energies, 5 runs (11 atoms, 6×6×6 k-mesh): from 13 s (bands at 256 k-points) to 33 s (bands at 320 k-points) on 16 vCPUs (AMD EPYC), summing to 1.9 min.", "BoltzTraP2, band interpolation and Boltzmann transport, 4 runs (11 atoms, 4 bands): from 4 s (20 irreducible k-points) to 7 s (104 irreducible k-points) on 4 vCPUs (AMD EPYC), summing to 22 s.", "Together these used 36 vCPU-minutes."]}}